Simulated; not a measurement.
{"title": "A matched pair for the selective deposition of Mo: MoO₂Cl₂, with no inhibitor, on O-covered Mo and on HfO₂", "precursor": "MoO₂Cl₂ [dichlorodioxomolybdenum]", "co-reactant": "H₂ [hydrogen]", "series": ["Selective deposition: MoO₂Cl₂ [dichlorodioxomolybdenum], with no inhibitor, on two surfaces. The first is each member in turn, and the second is amorphous HfO₂ with 6.7 OH per nm²"], "method": "Plane-wave PAW DFT, on periodic slabs. Learned potentials quenched any glass and proposed the poses and paths, and r²SCAN+rVV10 refined the lowest, so it gives the structures, bond lengths and charges. The other functionals' energies are single points on those structures, with hybrids only where the slab has a gap. A lower pose or path may exist, and only a few sorts of first reaction were searched.", "known_errors": "Such calculations failed our test of whether they predict a measured selectivity. A kinetic rule, which we fixed beforehand, turned their energies into a call of growth on one surface, on the other, or with no selectivity. It was right for 22 of 50 published cases (44%), where always saying “no selectivity” is right for 25. Of the 25 selective cases it got 6 and had 3 backwards, and it called 9 of the other 25 selective. Where all the functionals agreed it was right for 19 of 38. On 24 further cases it got 11, as does that same guess. This tests the slabs, the energies and that rule together, and says nothing of any one energy's accuracy. The simpler comparisons of rates that are given here weren't tested themselves, and neither they nor the methods' agreement should be read as a forecast of whether or where a film grows. Each surface is one small, ideal patch, which is taken to stay as it is. A rate is that of the most reactive site that was found, however scarce, so a face with few such sites can seem as reactive as one with many. Steps, grain boundaries, dirt, later reactions, the precursor's decomposition in the gas and the growth of nuclei are left out, so a ratio of first steps' rates isn't a film's selectivity. This method's transition states missed our check against measurements: r²SCAN+rVV10 put 18 of 19, mostly of small molecules on silicon and metals, lower against the gas than experiments do, and was off by 0.38 eV on average (76% of their mean size, or 3.7 decades in a rate at 250 °C), and rev-vdW-DF2 by 0.30 eV (59%). A second check judged r²SCAN+rVV10's mean errors by pass marks that we fixed beforehand. Its measurements are mostly of small molecules, and its desorptions mostly of weakly bound ones, near 200 K. The 55 free-energy barriers to desorption from metals were 22% off, mostly too high, which passes, but is no better than guessing one value for all (rev-vdW-DF2 was 30% off, mostly too low, and misses). Without Au and Ag r²SCAN+rVV10's error is 32%, which would miss. The 31 on bare oxides and graphite were 18% off, which passes (rev-vdW-DF2 was 29% off, and misses). The 20 prefactors of desorption were 1.5 decades off, mostly too high, which only just passes, but is no better than guessing one value for all. The 16 free-energy barriers to a first reaction on metals were 26% off, mostly too low, which misses (rev-vdW-DF2 was 26% off, mostly too low, and misses). The 14 free-energy barriers to a layer's decomposition on metals were 51% off, mostly too high, which misses, and is no better than guessing one value for all (rev-vdW-DF2 was 50% off, and misses). The worst was four times too high, in a perfect layer that left its fragments no free site, and 3 more layers gave no value. The 10 chances that a precursor reacts at a collision were 4.2 decades off, too high in 8, which misses, and is no better than guessing one value for all (rev-vdW-DF2 was 4.0 decades off, too high in 8, and misses). About half of those references are our estimates from the dose that saturates a face, whereas the calculation is for its best site. The 12 chances that H₂ or CH₄ reacts at a collision with a metal were 1.6 decades off, too high in 12, which passes (rev-vdW-DF2 was 1.0 decades off, too high in 10, and passes). The 43 full layers' densities were 27% off, which misses. On metals the outcome was right for 42 of 43 molecules that react on heating, and 18 of 27 that leave whole, which misses. Another 5 of its slowest cases hadn't ended. No rate was checked for a precursor of Mo, Ru or Hf, on a native oxide, or for any precursor on a layer.", "definitions": "Energies are electronic ones, in eV, with no zero-point term. A binding energy, a top and a reaction energy count from the surface and the molecule apart, and are negative where they lie lower. A reaction's top is its highest saddle, or what stands in for one, and its products may lie higher still. Its barrier is that top above the whole molecule's bound state, as it's given. No barrier was searched between that state and the gas or a path's start, so the desorption barrier is taken as the binding's size. A reaction's values are those of the site where its path was followed, and its product may lie lower at another. A table of the fastest reaction's rates takes each method's own fastest at each temperature. A star marks what is bound to the surface, and ·H a molecule or ligand that has taken up a hydrogen.", "rates": {"about": "Rates are by transition-state theory, from each named method's energies on r²SCAN+rVV10's structures, with a value for each temperature. The spread is the range of the methods' logarithms. rev-vdW-DF2 and optB88-vdW are close kin, so their agreement shows little. Gases are ideal, with their translation, rigid rotation, symmetry number and spin. Calculated vibrations are r²SCAN+rVV10's harmonic ones, of the whole molecule and of the surface's light atoms that it engages. A small imaginary one counts as real, and any under 50 cm⁻¹ is raised to that. Estimated vibrations come from a rule of ours, which turns a gas's rigid motions into soft vibrations and is fitted to calculated ones, so their prefactors are only typical ones. On 919 calculated states, most of them outside that fit, it misses the free energy's thermal part by 12% on average (about 13-fold in a rate at 280 °C), and by far more with bulky ligands, so it's shifted to match a like calculated state where there is one. Where H₂ meets a precursor's fragment, the estimate for a top or an added product is instead the median of the like calculated ones, which misses those by 7% on average. Every site is taken to cover 0.2 nm², to match the calculated one, to ignore its neighbours and to trap each molecule that strikes it while it's empty. Desorption follows from that by detailed balance. “At once” marks a constant over kT/h, about 10¹³ s⁻¹, where this theory fails and no spread is given. A reaction's rate is how fast an unreacted site is converted for good, if that were its only reaction. A product can fall back until its by-product leaves, or until a further step uses it up, which is assumed to take a second. Only the time that a site spends unreacted is counted, so a rate can exceed that step's. An H atom that splits off an arriving molecule on a metal is assumed not to return. The rate includes the wait for a molecule, so it can't exceed the collisions, and methods that all reach that limit may still differ on the barrier. Tunnelling, other conformers and a weakly bound molecule's free gliding are left out, so the spread isn't the whole error. These are single steps on an ideal face, and not rates of growth.", "celsius": [250, 400, 550], "pressures_Pa": {"precursor": 10, "co-reactant": 100}}, "surfaces": {"O-covered Mo": {"is": "Mo(110), with half a layer of O in threefold hollows (2×1)", "note": "The pattern of O is borrowed from W(110).", "work_function_eV": {"r²SCAN+rVV10": 5.17}}, "HfO₂": {"is": "amorphous HfO₂ with 6.7 OH per nm²", "note": "This is one patch of 1.2 nm² of one glass, whose sites differ from each other and from other patches'.", "slab's_band_edges_from_the_vacuum_eV": {"r²SCAN+rVV10": {"highest_filled": -5.69, "lowest_empty": -1.4}, "HSE06-D3(BJ)": {"highest_filled": -6.39, "lowest_empty": -1.07}}}}, "precursor_on_the_clean_surfaces": {"O-covered Mo": {"cell": "1.12 nm², 72 atoms before the gas, 3×3 k-points and 540 eV", "doubts": ["Some of these results are doubtful; see the notes after them."], "whole_molecule": {"held_by": "2 bonds between its Mo and the face's Mo, 5 bonds between its O and the face's Mo and 1 bond between its Mo and the face's O", "shortest_distances_Å": {"its Mo to the face's Mo": 2.63, "its O to the face's Mo": 2.04, "its Mo to the face's O": 2.09}, "its_most_stretched_bond": "Mo–O, by 23%", "bader_charge_of_the_bound_molecule_e": -0.87, "binding_energy_eV": {"r²SCAN+rVV10": -2.54, "rev-vdW-DF2": -2.13, "optB88-vdW": -2.18, "spread": "0.41 eV (16%)"}, "vibrations": "calculated", "desorption": {"log10_prefactor_per_second_at_400_C": 17.9, "log10_rate_constant_per_second": {"r²SCAN+rVV10": [-5.4, -0.1, 3.1], "rev-vdW-DF2": [-1.4, 2.9, 5.6], "optB88-vdW": [-1.9, 2.5, 5.3], "spread": [4.0, 3.0, 2.5]}}}, "fastest_reaction_by_r²SCAN+rVV10_at_400_C": {"equation": "MoO₂Cl₂ → MoO₂Cl* + Cl* (one of its paths)", "doubts": ["Some of these results are doubtful; see the notes after them."], "sort": "scission of its Mo–Cl bond", "lengths_at_its_top_Å": {"Mo–Cl, parting": 2.5}, "bader_charge_of_the_gas's_atoms_at_its_end_e": -1.42, "barrier_eV": {"r²SCAN+rVV10": 0.41, "rev-vdW-DF2": 0.43, "optB88-vdW": 0.44, "spread": "0.03 eV (7%)"}, "reaction_energy_eV": {"r²SCAN+rVV10": -3.1, "rev-vdW-DF2": -2.6, "optB88-vdW": -2.51, "spread": "0.59 eV (19%)"}, "vibrations": "calculated and estimated", "log10_prefactor_per_second_at_400_C": 13.3, "notes_on_the_results": {"doubts": ["By r²SCAN+rVV10 at 400 °C its product mostly falls back, so its rate rests on the assumed further step, and would be higher if that is quicker.", "Its top has no imaginary vibration among the atoms that were moved, so it's very flat, or needs more of the face to move.", "Its reaction energy is that of a lower form of the product, to which no way was calculated."]}}, "log10_rate_of_the_fastest_reaction_per_site_per_second": {"r²SCAN+rVV10": [4.1, 3.4, 2.7], "rev-vdW-DF2": [3.7, 2.8, 0.6], "optB88-vdW": [2.4, 1.7, 0.1], "spread": [1.7, 1.7, 2.6]}, "other_reactions": [{"equation": "MoO₂Cl₂ → MoO₂Cl* + Cl* (one of its paths)", "doubts": ["Some of these results are doubtful; see the notes after them."], "r²SCAN+rVV10": {"reaction_energy_eV": -2.76}, "notes_on_the_results": {"doubts": ["At 400 °C its product mostly falls back.", "Another proposed path, which might be lower, came to nothing in DFT."]}}, {"equation": "MoO₂Cl₂ → MoOCl₂* + O*", "doubts": ["Some of these results are doubtful; see the notes after them."], "r²SCAN+rVV10": {"reaction_energy_eV": -2.68}, "notes_on_the_results": {"doubts": ["At 400 °C its product mostly falls back.", "One of its bonds parts where no saddle was located, so its saddle is that of another stage."]}}], "notes_on_the_results": {"doubts": ["The bound molecule has a bond far longer than in the gas (Mo–O, by 23%), so it's only loosely called whole."]}}, "HfO₂": {"cell": "1.19 nm², 105 atoms before the gas, 1×1 k-points and 540 eV", "doubts": ["Some of these results are doubtful; see the notes after them."], "whole_molecule": {"held_by": "2 bonds between its Mo and the face's O, 1 bond between its O and the face's Hf, 1 hydrogen bond between its Cl and the face's H and 1 hydrogen bond between its O and the face's H", "shortest_distances_Å": {"its Mo to the face's O": 2.07, "its O to the face's Hf": 2.21, "its Cl to the face's H": 2.14}, "its_most_stretched_bond": "Mo–Cl, by 9%", "bader_charge_of_the_bound_molecule_e": -0.22, "binding_energy_eV": {"r²SCAN+rVV10": -1.92, "rev-vdW-DF2": -1.5, "optB88-vdW": -1.7, "HSE06-D3(BJ)": -1.88, "ωB97M-V": -1.86, "spread": "0.42 eV (22%)"}, "vibrations": "calculated", "desorption": {"log10_prefactor_per_second_at_400_C": 18.1, "log10_rate_constant_per_second": {"r²SCAN+rVV10": [0.8, 4.7, 7.1], "rev-vdW-DF2": [4.8, 7.8, 9.7], "optB88-vdW": [3.0, 6.4, 8.5], "HSE06-D3(BJ)": [1.3, 5.0, 7.4], "ωB97M-V": [1.4, 5.1, 7.5], "spread": [4.0, 3.1, 2.6]}}}, "fastest_reaction_by_r²SCAN+rVV10_at_400_C": {"equation": "O–H* + MoO₂Cl₂ → O–MoO₂Cl* + HCl", "doubts": ["Some of these results are doubtful; see the notes after them."], "sort": "exchange of its Cl with the face's O–H", "lengths_at_its_top_Å": {"O–H, parting": 1.37, "H–Cl, forming": 1.44, "Mo–O, forming": 1.89}, "barrier_eV": {"r²SCAN+rVV10": 0.59, "rev-vdW-DF2": 0.48, "optB88-vdW": 0.54, "HSE06-D3(BJ)": 0.46, "ωB97M-V": 0.71, "spread": "0.25 eV (42%)"}, "reaction_energy_with_the_by_product_in_the_gas_eV": {"r²SCAN+rVV10": -1.02, "rev-vdW-DF2": -0.77, "optB88-vdW": -0.89, "HSE06-D3(BJ)": -1.1, "ωB97M-V": -1.01, "spread": "0.33 eV (32%)"}, "the_same_with_the_product_settled_to_a_lower_form_which_the_rates_do_not_use_eV": {"r²SCAN+rVV10": -1.22, "rev-vdW-DF2": -0.93, "optB88-vdW": -1.05, "HSE06-D3(BJ)": -1.31, "ωB97M-V": -1.21, "spread": "0.38 eV (31%)"}, "desorption_barrier_of_the_by_product_eV": {"r²SCAN+rVV10": 0.36, "rev-vdW-DF2": 0.33, "optB88-vdW": 0.36, "HSE06-D3(BJ)": 0.38, "ωB97M-V": 0.28, "spread": "0.10 eV (28%)"}, "vibrations": "calculated", "log10_prefactor_per_second_at_400_C": 12.4, "notes_on_the_results": {"doubts": ["An approximate top stands in for its transition state, so its rate is rough.", "Its top is a saddle that a separate search of ours found, and wasn't converged again here."]}}, "log10_rate_of_the_fastest_reaction_per_site_per_second": {"r²SCAN+rVV10": [4.2, 4.2, 4.1], "rev-vdW-DF2": [4.2, 4.2, 4.0], "optB88-vdW": [4.2, 4.2, 4.1], "HSE06-D3(BJ)": [4.2, 4.2, 4.1], "ωB97M-V": [4.2, 4.2, 4.1], "spread": [0.0, 0.0, 0.1]}, "other_reactions": [{"equation": "MoO₂Cl₂ → MoO₂Cl* + Cl*", "doubts": ["Some of these results are doubtful; see the notes after them."], "r²SCAN+rVV10": {"reaction_energy_eV": -1.87}, "notes_on_the_results": {"doubts": ["At 400 °C its product mostly falls back.", "One of its bonds parts where no saddle was located, so its saddle is that of another stage.", "Its saddle is very loose, or another motion's."]}}, {"equation": "O–H* + MoO₂Cl₂ → O–MoOCl₂(OH)*", "doubts": ["Some of these results are doubtful; see the notes after them."], "r²SCAN+rVV10": {"reaction_energy_eV": -1.96}, "notes_on_the_results": {"doubts": ["At 400 °C its product mostly falls back.", "Its reaction energy is that of a lower form of the product, to which no way was calculated."]}}], "notes_on_the_results": {"doubts": ["D3's coefficients for Mo switch near these structures, by a step of about 0.09 eV for each such atom, so HSE06-D3(BJ)'s values are less sure."]}}}, "co_reactant_on_the_clean_surface": {"O-covered Mo": {"cell": "1.12 nm², 72 atoms before the gas, 3×3 k-points and 540 eV", "whole_molecule": {"held_by": "2 bonds between its H and the face's Mo", "shortest_distances_Å": {"its H to the face's Mo": 1.92}, "its_most_stretched_bond": "H–H, by 14%", "bader_charge_of_the_bound_molecule_e": -0.11, "binding_energy_eV": {"r²SCAN+rVV10": -0.11, "rev-vdW-DF2": -0.03, "optB88-vdW": 0.02, "spread": "0.13 eV (118%)"}, "vibrations": "calculated", "desorption": {"log10_rate_constant_per_second": {"r²SCAN+rVV10": ["at once", "at once", "at once"], "rev-vdW-DF2": ["at once", "at once", "at once"], "optB88-vdW": ["at once", "at once", "at once"]}}}, "fastest_reaction_by_r²SCAN+rVV10_at_400_C": {"equation": "H₂ → H* + H*, on the face's metal atoms", "doubts": ["Some of these results are doubtful; see the notes after them."], "sort": "scission of its H–H bond on the face's metal atoms", "lengths_at_its_top_Å": {"H–H, parting": 1.01}, "bader_charge_of_the_gas's_atoms_at_its_end_e": -0.85, "barrier_eV": {"r²SCAN+rVV10": 0.01, "rev-vdW-DF2": 0.04, "optB88-vdW": 0.07, "spread": "0.06 eV"}, "top_eV": {"r²SCAN+rVV10": -0.1, "rev-vdW-DF2": 0.01, "optB88-vdW": 0.09, "spread": "0.19 eV (190%)"}, "reaction_energy_eV": {"r²SCAN+rVV10": -0.94, "rev-vdW-DF2": -0.77, "optB88-vdW": -0.67, "spread": "0.27 eV (29%)"}, "vibrations": "calculated", "notes_on_the_results": {"doubts": ["By r²SCAN+rVV10 at 400 °C its H could return within a second, so its rate holds only if that H is carried off."]}}, "log10_rate_of_the_fastest_reaction_per_site_per_second": {"r²SCAN+rVV10": [4.7, 4.5, 4.4], "rev-vdW-DF2": [3.7, 3.7, 3.7], "optB88-vdW": [2.9, 3.1, 3.2], "spread": [1.8, 1.4, 1.2]}, "other_reactions": [{"equation": "H₂ → H* + H*, with one H going to the face's O", "r²SCAN+rVV10": {"top_eV": 0.58, "reaction_energy_eV": -0.32}, "notes_on_the_results": {"doubts": ["At 400 °C its product mostly falls back."]}}]}}, "co_reactant_on_what_the_precursor_leaves_at_250_C": {"HfO₂": {"the_fragment": "It's the product of O–H* + MoO₂Cl₂ → O–MoO₂Cl* + HCl. The fragment is taken as given. By r²SCAN+rVV10 at 250 °C and 10 Pa it forms at 10^4.2 s⁻¹ for each site. That first reaction has doubts of its own. An atom that is called the face's may be the fragment's.", "cell": "1.19 nm², 108 atoms before the gas, 1×1 k-points and 540 eV", "doubts": ["Some of these results are doubtful; see the notes after them."], "whole_molecule": {"held_by": "no bond or hydrogen bond, going by distances", "shortest_distances_Å": {"its H to the face's Hf": 3.26}, "bader_charge_of_the_bound_molecule_e": 0.0, "binding_energy_eV": {"r²SCAN+rVV10": -0.11, "rev-vdW-DF2": -0.09, "optB88-vdW": -0.12, "HSE06-D3(BJ)": -0.13, "ωB97M-V": -0.13, "spread": "0.04 eV (36%)"}, "vibrations": "calculated", "desorption": {"log10_prefactor_per_second_at_400_C": 12.9, "log10_rate_constant_per_second": {"r²SCAN+rVV10": [12.9, 12.9, 12.9], "rev-vdW-DF2": ["at once", 13.1, 13.0], "optB88-vdW": [12.8, 12.9, 12.8], "HSE06-D3(BJ)": [12.7, 12.8, 12.8], "ωB97M-V": [12.7, 12.8, 12.8], "spread": [null, 0.3, 0.2]}}}, "fastest_reaction_by_r²SCAN+rVV10_at_400_C": {"equation": "MoO₂Cl* + H₂ → MoHO₂* + HCl", "sort": "transfer of its hydrogen to the fragment's Cl", "lengths_at_its_top_Å": {"H–H, parting": 0.98, "H–Cl, forming": 1.57, "Mo–H, forming": 1.86}, "barrier_eV": {"r²SCAN+rVV10": 1.25, "rev-vdW-DF2": 1.19, "optB88-vdW": 1.25, "HSE06-D3(BJ)": 1.26, "ωB97M-V": 1.45, "spread": "0.26 eV (21%)"}, "top_eV": {"r²SCAN+rVV10": 1.14, "rev-vdW-DF2": 1.1, "optB88-vdW": 1.13, "HSE06-D3(BJ)": 1.13, "ωB97M-V": 1.32, "spread": "0.22 eV (19%)"}, "reaction_energy_with_the_by_product_in_the_gas_eV": {"r²SCAN+rVV10": 1.45, "rev-vdW-DF2": 1.33, "optB88-vdW": 1.4, "HSE06-D3(BJ)": 1.32, "ωB97M-V": 1.21, "spread": "0.24 eV (17%)"}, "desorption_barrier_of_the_by_product_eV": {"r²SCAN+rVV10": 0.41, "rev-vdW-DF2": 0.37, "optB88-vdW": 0.4, "HSE06-D3(BJ)": 0.39, "ωB97M-V": 0.15, "spread": "0.26 eV (63%)"}, "vibrations": "calculated", "log10_prefactor_per_second_at_400_C": 10.5}, "log10_rate_of_the_fastest_reaction_per_site_per_second": {"r²SCAN+rVV10": [-7.9, -5.2, -3.6], "rev-vdW-DF2": [-7.3, -4.9, -3.4], "optB88-vdW": [-7.6, -5.1, -3.5], "HSE06-D3(BJ)": [-7.6, -5.1, -3.5], "ωB97M-V": [-9.5, -6.6, -4.7], "spread": [2.2, 1.7, 1.3]}, "other_reactions": [{"equation": "MoO₂Cl* + H₂ → MoHOCl(OH)*", "r²SCAN+rVV10": {"top_eV": 1.35, "reaction_energy_eV": 0.51}, "notes_on_the_results": {"doubts": ["At 400 °C its product mostly falls back."]}}], "notes_on_the_results": {"doubts": ["D3's coefficients for Mo switch near these structures, by a step of about 0.09 eV for each such atom, so HSE06-D3(BJ)'s values are less sure."]}}}, "comparison": {"about": "These are calculated steps on ideal slabs, and no forecast of whether or where a film grows, even where the methods agree. A rule that we built on such steps called 22 of 50 published cases of selective deposition rightly (44%), where always saying “no selectivity” gets 25. What follows comes from the same states as the rates above. The precursor's uptake is how often an empty site gains it for at least a second. Where the bound molecule stays that long, every collision is assumed to count, less any that a calculated saddle before that state turns back. Otherwise it's the collisions times the chance of its likeliest reaction that leaves its central atom there. It has a range where a product can fall back or carry that atom off, or where the whole molecule, if it ignored its neighbours, would fill most sites but leaves within a second, as the further step that uses that state up takes a second or no time. Where r²SCAN+rVV10 has a by-product leave within that second, its calculated exit is the further step, and gives no range.", "log10_of_the_precursor's_uptake_on_O-covered Mo_over_that_on_HfO₂": {"r²SCAN+rVV10": [0.0, 0.0, -0.5], "rev-vdW-DF2": [0.0, -0.4, "-3.4 to 0.1"], "optB88-vdW": [0.0, -0.9, "-4.0 to 0.0"], "spread": [0.0, 0.9, 3.5]}, "at_400_C": "By r²SCAN+rVV10, on O-covered Mo the precursor binds by 2.5 eV and stays, and is assumed to be taken up at every collision, which is an upper limit, as any barrier on its way in is left out. On O-covered Mo its bound state already has a bond far longer than in the gas, and so is partly reacted. On HfO₂ the precursor is taken up by reacting (O–H* + MoO₂Cl₂ → O–MoO₂Cl* + HCl), at very roughly 10^4 s⁻¹. On HfO₂ the top is approximate, so the rate is rough. Its calculated uptake is within tenfold on the two by all 3 methods. It's over 1 s⁻¹ on both by all 3 methods."}}